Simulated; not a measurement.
{"formula": "Y2NbRh5Zn2", "space_group": "P4/mbm", "property": "electric field gradients and quadrupole couplings", "method": {"name": "r²SCAN", "program": "dft", "known_error": "In our tests on 74 crystals, 83 quadrupole couplings of various elements lay typically 10% from the measured ones, and within 25% four times in five, though small ones can be far off."}, "notes": ["The gradients are for atoms at rest. Vzz is the tensor's principal value of largest size. A coupling is the size of eQVzz/h, for the isotope's tabulated quadrupole moment Q (Stone, IAEA, INDC(NDS)-0833, 2021). A site's number counts its element's sites in the structure's order."], "caution": "Some of these results are doubtful; see the notes after them.", "structure": {"cell": {"a": 9.794, "c": 3.479}, "sites": [["Y", "4g", 0.1712, 0.6712, 0], ["Nb", "2a", 0, 0, 0], ["Rh", "2c", 0, 0.5, 0.5], ["Rh", "8j", 0.066, 0.1985, 0.5], ["Zn", "4g", 0.374, 0.874, 0]], "relaxed_in": "r²SCAN", "starting_structure": "a calculated one from the Alexandria database"}, "values": {"sites": {"Y": {"Vzz_1e21_V_per_m2": -3.78, "asymmetry": 0.58}, "Nb": {"Vzz_1e21_V_per_m2": -4.01, "asymmetry": 0.0, "Vzz_axis": "along c", "isotope": "93Nb", "quadrupole_coupling_size_MHz": 31.0, "highest_NQR_line_MHz": 5.17}, "Rh1": {"Vzz_1e21_V_per_m2": -8.37, "asymmetry": 0.71}, "Rh2": {"Vzz_1e21_V_per_m2": 8.87, "asymmetry": 0.38}, "Zn": {"Vzz_1e21_V_per_m2": -3.32, "asymmetry": 0.41, "isotope": "67Zn", "quadrupole_coupling_size_MHz": 9.78, "highest_NQR_line_MHz": 2.84}}}, "ground_state": {"method": "r²SCAN", "program": "dft", "energy_above_hull_meV_per_atom": 37, "magnetic_order": "none"}, "notes_on_the_results": {"notes": ["By Löwdin's projections, Nb's d orbitals hold 4.08 electrons, and dxy + dx²−y² − (dxz + dyz)/2 − dz² is −0.06, with z along the axis of Vzz. These counts move charge from anions to cations, so they compare only between sites with like neighbours, and to about 0.03 electron. A positive imbalance makes Vzz more positive, but uneven p orbitals, which aren't counted, often outweigh it.", "At Y, Rh1, Rh2 and Zn, a coarser mesh of k-points may change the gradient by up to a quarter, or by 0.04 × 10²¹ V/m² where it is small."]}, "run_times": {"this_property": ["r²SCAN single point with electric field gradients, 2 runs (20 atoms): 32 s (252 k-points) and 35 s (550 k-points) on 16 vCPUs (Intel Xeon).", "r²SCAN single point (20 atoms, 252 k-points): 26 s on 16 vCPUs (Intel Xeon).", "Together these used 25 vCPU-minutes."]}}